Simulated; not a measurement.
{"material": "R-3m As(0001) on P-31c Ti₆O(0001)", "family": "joints between two conductors", "design": {"substrate": "Ti6O", "film": "As", "fit": 1}, "method": "One abrupt interface between two stoichiometric slabs in vacuum, at 0 K, with the film strained to the substrate. Indices are on the axes of each space group's standard setting. Each crystal was relaxed beforehand in r²SCAN+rVV10 in VASP. The learned potential PET-MAD ranked its faces and endings, and with D3 chose the arrangement, and but for magnetic metals and some other magnets set the film's thinning and inner displacements and each slab's far face, which DFT holds as they are. r²SCAN+rVV10 in our DFT code (PAW, 480 eV, dipole correction) relaxed up to 6 Å on each side of the interface, and the same atoms of each slab alone, for up to three pairs of endings. The values are those of the pair with the highest work of separation less the cost of its two cuts, which is the potential's less what the bare slabs gain in DFT.", "check_against_measurements": {"summary": "The works were compared with published values for 30 pairs. The 6 pairs of solid elements, whose values rest on estimated surface energies, were 0.27 J/m² off (root mean square), but the 24 of a metal on a carbide, nitride or boride, mostly measured as liquid drops and then raised by 28% (the median by which the solid metals' calculated surface energies exceed their liquids' measured surface tensions), were 1.3 J/m² too high on average, and their differences hardly beat predicting none (1.15 against 1.26 J/m²). The work functions of 41 faces, nearly all of elements, were 0.31 eV off, and 0.11 eV too low on average. Works between other compounds, and the distance, are unchecked. About a fifth of the library was added after this comparison: most of its magnets, ordered alloys and semimetals, every crystal of over 24 atoms, and those with Pr, Nd or a noble gas.", "properties": {"work of separation": {"bar": "missed, with an error in a change of 1.18 J/m², against a bar of 0.45 and 1.44 for predicting no change", "least_change_taken_as_resolved": "1.45 J/m²"}, "contact potential": {"bar": "missed, with an error in a change of 0.41 eV, against a bar of 0.30 and 0.82 for predicting no change", "least_change_taken_as_resolved": "0.45 eV"}}}, "warnings": ["Nothing tests how far the two crystals would react in time, or whether this interface could be grown. Other faces, endings or oxygen contents can give very different values."], "caution": "Some of these results are doubtful; see the notes after them.", "substrate": {"formula": "Ti6O", "space_group": "P-31c", "lattice_lengths_A": [5.097, 5.097, 9.437], "face": "(0001)", "cells_in_the_ending": 1, "outer_planes_before_relaxing": "Ti₃, Ti₃ at 2.2 Å", "on_the_relaxed_bare_face": "each element's outermost atom lies at a depth of 0.0 Å for Ti and 3.4 Å for O", "bare_work_function_eV": 4.65}, "film": {"formula": "As", "space_group": "R-3m", "lattice_lengths_A": [3.765, 3.765, 10.711], "face": "(0001)", "cells_in_the_ending": 1, "outer_planes_before_relaxing": "As, As at 1.3 Å", "note": "The lattice lengths are the unstrained crystal's, and the bare levels the strained film's.", "bare_work_function_eV": 4.65}, "fit": "7 cells of As(0001) on 4 of Ti₆O(0001), with [5-4-10] along [11-20], in 90.0 Å² and 140 atoms; the film is strained by +2.3% and +2.3% in the plane and −4.7% along its normal", "values": {"work_of_separation_J_per_m2": 2.89, "shortest_distance_across_A": 2.56, "contact_potential_eV": -0.01}, "standard_errors": {}, "definitions": {"work_of_separation_J_per_m2": "The energy to part the interface into two relaxed slabs, with the film still strained.", "shortest_distance_across_A": "The shortest distance between an atom of the substrate and one of the film.", "contact_potential_eV": "The film's work function less the substrate's, on the bare faces that join."}, "search": ["the learned potential PET-MAD, with D3's dispersion, relaxed 48 placings of 2 pairs of endings, and has a work of separation of 3.12 J/m² for this one", "Ti₆O ends, before relaxing and in one cell of its face, in Ti₃, Ti₃ at 2.2 Å", "As ends, before relaxing and in one cell of its face, in As, As at 1.3 Å"], "other_endings": [], "bonding": "shortest distance across 2.56 Å (As–Ti, the film's atom first); contacts within 1.17 times their covalent radii and 0.7 Å of both atoms' shortest: As–Ti 34.4 per nm² at 2.56–3.17 Å", "structure": {"cell_A": [[10.194, 0.0, 0.0], [-5.097, 8.829, 0.0], [0.0, 0.0, 40.32]], "symbols": "O Ti Ti Ti Ti Ti Ti O Ti Ti Ti Ti Ti Ti O Ti Ti Ti Ti Ti Ti O Ti Ti Ti Ti Ti Ti O Ti Ti Ti Ti Ti Ti O Ti Ti Ti Ti Ti Ti O Ti Ti Ti Ti Ti Ti O Ti Ti Ti Ti Ti Ti O Ti Ti Ti Ti Ti Ti O Ti Ti Ti Ti Ti Ti O Ti Ti Ti Ti Ti Ti O Ti Ti Ti Ti Ti Ti As As As As As As As As As As As As As As As As As As As As As As As As As As As As As As As As As As As As As As As As As As As As As As As As As As As As As As As As", "substrate_atoms": 84, "positions_from_the_learned_potential_A": [[2.54, 1.47, 7.02], [3.36, 2.89, 8.02], [3.37, 0.05, 8.02], [0.9, 1.46, 8.02], [-0.84, 1.48, 10.25], [-0.84, 4.4, 10.25], [1.68, 2.94, 10.25], [-0.0, 2.94, 11.46], [0.83, 1.48, 12.7], [0.85, 4.4, 12.7], [-1.68, 2.95, 12.7], [1.72, 2.93, 14.95], [1.71, 0.02, 14.95], [4.24, 1.47, 14.95], [2.55, 1.48, 16.17], [3.43, 2.93, 17.37], [3.43, 0.03, 17.36], [0.86, 1.48, 17.41], [-0.77, 1.49, 19.82], [-0.89, 4.33, 19.63], [1.88, 2.9, 19.57], [-0.0, 5.88, 7.02], [0.82, 7.31, 8.02], [0.82, 4.46, 8.02], [-1.65, 5.88, 8.02], [-3.39, 5.9, 10.25], [-3.39, 8.81, 10.25], [-0.87, 7.35, 10.25], [-2.55, 7.36, 11.46], [-1.71, 5.9, 12.7], [-1.7, 8.81, 12.7], [-4.23, 7.36, 12.7], [-0.84, 7.35, 14.95], [-0.85, 4.43, 14.95], [1.68, 5.88, 14.95], [0.0, 5.89, 16.17], [0.86, 7.35, 17.4], [0.83, 4.41, 17.36], [-1.69, 5.88, 17.37], [6.67, 6.04, 19.59], [1.89, 0.06, 19.57], [-0.87, 7.2, 19.58], [7.64, 1.47, 7.02], [8.46, 2.89, 8.02], [8.47, 0.05, 8.02], [6.0, 1.46, 8.02], [4.25, 1.48, 10.25], [4.26, 4.4, 10.25], [6.78, 2.94, 10.25], [5.1, 2.94, 11.46], [5.93, 1.48, 12.7], [5.94, 4.4, 12.7], [3.42, 2.95, 12.7], [6.81, 2.93, 14.98], [6.81, 0.02, 14.98], [9.33, 1.47, 14.98], [7.65, 1.48, 16.2], [8.47, 2.91, 17.44], [8.48, 0.05, 17.44], [6.0, 1.47, 17.44], [4.36, 1.48, 19.66], [4.21, 4.6, 19.58], [6.76, 3.01, 19.83], [5.09, 5.88, 7.02], [5.91, 7.31, 8.02], [5.92, 4.46, 8.02], [3.45, 5.88, 8.02], [1.7, 5.9, 10.25], [1.71, 8.81, 10.25], [4.23, 7.35, 10.25], [2.55, 7.36, 11.46], [3.38, 5.9, 12.7], [3.39, 8.81, 12.7], [0.87, 7.36, 12.7], [4.26, 7.36, 14.95], [4.26, 4.44, 14.95], [6.78, 5.88, 14.95], [5.1, 5.89, 16.17], [5.93, 7.38, 17.36], [5.95, 4.43, 17.42], [3.4, 5.91, 17.36], [1.57, 5.76, 19.58], [1.7, 8.77, 19.79], [4.2, 7.45, 19.63], [4.04, 6.11, 33.3], [4.76, 4.01, 32.04], [5.49, 1.9, 29.86], [4.03, 6.11, 28.61], [4.76, 4.01, 26.45], [5.47, 1.87, 25.2], [4.86, 6.07, 21.88], [4.63, 3.27, 21.64], [1.12, 8.63, 33.3], [1.85, 6.53, 32.04], [2.58, 4.43, 29.86], [1.12, 8.63, 28.61], [1.85, 6.53, 26.45], [2.57, 4.43, 25.24], [1.35, 8.51, 23.13], [2.53, 6.8, 21.62], [0.4, 4.85, 33.3], [1.12, 2.75, 32.04], [1.85, 0.64, 29.86], [0.39, 4.85, 28.61], [1.12, 2.75, 26.45], [1.89, 0.51, 25.13], [-0.02, 5.61, 21.85], [0.51, 3.21, 21.62], [3.31, 2.33, 33.3], [4.04, 0.23, 32.04], [-0.34, 6.95, 29.86], [3.3, 2.32, 28.61], [4.03, 0.22, 26.45], [-0.48, 6.99, 25.14], [2.8, 1.64, 21.86], [-0.71, 8.51, 21.69], [-2.52, 7.37, 33.3], [-1.79, 5.27, 32.04], [-1.07, 3.17, 29.86], [-2.52, 7.37, 28.61], [-1.79, 5.27, 26.45], [-1.07, 3.19, 25.21], [-2.49, 7.4, 23.4], [-2.47, 5.14, 21.63], [6.95, 3.59, 33.3], [7.68, 1.49, 32.04], [3.3, 8.21, 29.86], [6.94, 3.59, 28.61], [7.67, 1.48, 26.45], [3.32, 8.2, 25.21], [6.71, 3.42, 23.11], [7.64, 1.46, 21.86], [-0.33, 1.07, 33.3], [5.49, 7.79, 32.04], [6.22, 5.69, 29.86], [-0.34, 1.06, 28.61], [5.49, 7.79, 26.45], [6.27, 5.74, 25.18], [-0.39, 1.34, 23.09], [-4.48, 8.41, 21.63]], "relaxed_positions_A": [[2.54, 1.47, 7.02], [3.36, 2.89, 8.02], [3.37, 0.05, 8.02], [0.9, 1.46, 8.02], [-0.84, 1.48, 10.25], [-0.84, 4.4, 10.25], [1.68, 2.94, 10.25], [-0.0, 2.94, 11.46], [0.83, 1.48, 12.7], [0.85, 4.4, 12.7], [-1.68, 2.95, 12.7], [1.72, 2.93, 14.92], [1.71, 0.03, 14.93], [4.25, 1.47, 14.95], [2.54, 1.48, 16.15], [3.38, 2.92, 17.38], [3.4, 0.03, 17.35], [0.85, 1.5, 17.41], [-0.77, 1.52, 19.85], [-0.85, 4.46, 19.66], [1.7, 3.0, 19.54], [-0.0, 5.88, 7.02], [0.82, 7.31, 8.02], [0.82, 4.46, 8.02], [-1.65, 5.88, 8.02], [-3.39, 5.9, 10.25], [-3.39, 8.81, 10.25], [-0.87, 7.35, 10.25], [-2.55, 7.36, 11.46], [-1.71, 5.9, 12.7], [-1.7, 8.81, 12.7], [-4.23, 7.36, 12.7], [-0.84, 7.34, 14.92], [-0.85, 4.41, 14.94], [1.68, 5.88, 14.92], [0.01, 5.89, 16.14], [0.84, 7.37, 17.39], [0.83, 4.44, 17.35], [-1.67, 5.89, 17.34], [6.81, 5.93, 19.51], [1.71, 0.0, 19.5], [-0.86, 7.36, 19.51], [7.64, 1.47, 7.02], [8.46, 2.89, 8.02], [8.47, 0.05, 8.02], [6.0, 1.46, 8.02], [4.25, 1.48, 10.25], [4.26, 4.4, 10.25], [6.78, 2.94, 10.25], [5.1, 2.94, 11.46], [5.93, 1.48, 12.7], [5.94, 4.4, 12.7], [3.42, 2.95, 12.7], [6.82, 2.92, 14.99], [6.81, 0.04, 14.99], [9.32, 1.46, 14.99], [7.65, 1.47, 16.27], [8.46, 2.92, 17.55], [8.51, 0.03, 17.54], [5.99, 1.46, 17.57], [4.2, 1.45, 19.7], [4.2, 4.42, 19.56], [6.71, 3.0, 19.91], [5.09, 5.88, 7.02], [5.91, 7.31, 8.02], [5.92, 4.46, 8.02], [3.45, 5.88, 8.02], [1.7, 5.9, 10.25], [1.71, 8.81, 10.25], [4.23, 7.35, 10.25], [2.55, 7.36, 11.46], [3.38, 5.9, 12.7], [3.39, 8.81, 12.7], [0.87, 7.36, 12.7], [4.25, 7.36, 14.94], [4.26, 4.44, 14.93], [6.77, 5.87, 14.93], [5.1, 5.87, 16.16], [5.93, 7.35, 17.34], [5.95, 4.41, 17.43], [3.44, 5.9, 17.38], [1.71, 5.87, 19.51], [1.72, 8.71, 19.84], [4.32, 7.33, 19.7], [4.03, 6.1, 33.39], [4.76, 4.0, 32.13], [5.48, 1.89, 29.94], [4.03, 6.1, 28.69], [4.75, 4.0, 26.54], [5.48, 1.88, 25.27], [5.19, 5.58, 21.67], [4.56, 3.06, 21.79], [1.12, 8.62, 33.39], [1.85, 6.52, 32.13], [2.57, 4.42, 29.94], [1.11, 8.62, 28.69], [1.84, 6.52, 26.54], [2.56, 4.41, 25.28], [1.32, 8.48, 23.14], [2.72, 6.76, 21.75], [0.39, 4.84, 33.39], [1.12, 2.74, 32.13], [1.84, 0.63, 29.94], [0.38, 4.84, 28.69], [1.11, 2.74, 26.54], [1.87, 0.54, 25.22], [0.24, 6.08, 21.63], [0.35, 3.33, 21.78], [3.3, 2.32, 33.39], [4.03, 0.21, 32.13], [-0.34, 6.94, 29.94], [3.3, 2.31, 28.69], [4.03, 0.21, 26.54], [-0.38, 6.96, 25.28], [2.26, 1.59, 21.65], [-0.77, 8.61, 21.76], [-2.52, 7.36, 33.39], [-1.79, 5.26, 32.13], [-1.07, 3.16, 29.94], [-2.53, 7.36, 28.69], [-1.8, 5.26, 26.54], [-1.07, 3.17, 25.28], [-2.52, 7.43, 23.31], [-2.34, 5.16, 21.73], [6.94, 3.58, 33.39], [7.67, 1.48, 32.13], [3.3, 8.2, 29.94], [6.94, 3.57, 28.69], [7.67, 1.47, 26.54], [3.31, 8.21, 25.27], [6.73, 3.37, 23.05], [7.66, 1.4, 21.94], [-0.34, 1.06, 33.39], [5.49, 7.78, 32.13], [6.21, 5.68, 29.94], [-0.34, 1.05, 28.69], [5.48, 7.78, 26.54], [6.24, 5.71, 25.27], [-0.4, 1.27, 23.13], [-4.46, 8.24, 21.76]], "largest_force_eV_per_A": 0.065}, "notes_on_the_results": {"warnings": ["As has few states at its Fermi level, which its faces, strain or doping can therefore move, and it's calculated without spin–orbit coupling.", "The joined cell has rearranged, moving an atom of As in As by 2.0 Å, and another search could end elsewhere."]}, "run_times": ["structure search with the learned potential PET-MAD and D3 (140 atoms): 207 s on 16 vCPUs (Intel Xeon).", "r²SCAN+rVV10 relaxation of a slab in our DFT code, 3 runs (56 to 140 atoms): 73 to 478 s each on 16 vCPUs (AMD EPYC, Intel Xeon).", "r²SCAN+rVV10 single point of a slab in our DFT code (140 atoms): 341 s on 60 vCPUs (AMD EPYC).", "r²SCAN+rVV10 single point of a slab in our DFT code, 2 runs (56 to 84 atoms): 123 to 395 s each on 16 vCPUs (AMD EPYC)."]}